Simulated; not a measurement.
{"formula": "Y4Ru3In", "space_group": "P4/mmm", "property": "electric field gradients and quadrupole couplings", "method": {"name": "r²SCAN", "program": "dft", "known_error": "In our tests on 74 crystals, 83 quadrupole couplings of various elements lay typically 10% from the measured ones, and within 25% four times in five, though small ones can be far off."}, "notes": ["The gradients are for atoms at rest. Vzz is the tensor's principal value of largest size. A coupling is the size of eQVzz/h, for the isotope's tabulated quadrupole moment Q (Stone, IAEA, INDC(NDS)-0833, 2021). A site's number counts its element's sites in the structure's order.", "Spin–orbit coupling is left out, which can move the gradients at and beside In. In our tests it moved some heavy elements' by next to nothing, and Bi's in Bi₂Se₃ by over half."], "caution": "Some of these results are doubtful; see the notes after them.", "values": {"sites": {"Y": {"Vzz_1e21_V_per_m2": -1.81, "asymmetry": 0.42}, "Ru1": {"Vzz_1e21_V_per_m2": -1.19, "asymmetry": 0.0, "isotope": "101Ru", "quadrupole_coupling_size_MHz": 13.2, "highest_NQR_line_MHz": 3.95}, "Ru2": {"Vzz_1e21_V_per_m2": -3.57, "asymmetry": 0.0, "isotope": "101Ru", "quadrupole_coupling_size_MHz": 39.7, "highest_NQR_line_MHz": 11.9}, "Ru3": {"Vzz_1e21_V_per_m2": 3.55, "asymmetry": 0.0, "isotope": "101Ru", "quadrupole_coupling_size_MHz": 39.5, "highest_NQR_line_MHz": 11.9}, "In": {"Vzz_1e21_V_per_m2": -1.69, "asymmetry": 0.0, "Vzz_axis": "along c", "isotope": "115In", "quadrupole_coupling_size_MHz": 31.6, "highest_NQR_line_MHz": 5.27}}}, "structure": {"cell": {"a": 4.88, "c": 7.117}, "sites": [["Y", "4i", 0, 0.5, 0.2329], ["Ru", "1a", 0, 0, 0], ["Ru", "1b", 0, 0, 0.5], ["Ru", "1c", 0.5, 0.5, 0], ["In", "1d", 0.5, 0.5, 0.5]], "relaxed_in": "r²SCAN", "starting_structure": "a calculated one from the Alexandria database"}, "ground_state": {"method": "r²SCAN", "program": "dft", "energy_above_hull_meV_per_atom": 55, "magnetic_order": "none"}, "notes_on_the_results": {"notes": ["At In, a coarser mesh of k-points changes the gradient by 9%.", "By Löwdin's projections, In's p orbital along the axis of Vzz holds 0.83 electrons, and the two across it 0.81 each on average. These counts move charge from anions to cations, so they compare only between sites with like neighbours, and to about 0.03 electron. In our tests an imbalance of under 0.2 electron followed the gradient poorly.", "At Y, Ru1, Ru2 and Ru3, a coarser mesh of k-points may change the gradient by up to a quarter, or by 0.04 × 10²¹ V/m² where it is small."]}, "run_times": {"this_property": ["r²SCAN single point with electric field gradients (8 atoms, 2,304 k-points): 16 s on 16 vCPUs (AMD EPYC).", "r²SCAN single point with electric field gradients (8 atoms, 1,134 k-points): 29 s on 4 vCPUs (AMD EPYC).", "r²SCAN single point (8 atoms, 490 k-points): 19 s on 4 vCPUs (AMD EPYC).", "Together these used 7.5 vCPU-minutes."]}}